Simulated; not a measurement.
{"formula": "SrCa5O6", "space_group": "C2/m", "property": "band gap under pressure", "method": {"name": "r²SCAN, from cells of slightly less and more volume with the shape and atoms relaxed, at 0 K", "program": "dft", "known_error": "In our tests of r²SCAN on nine mostly stiff crystals without moments, the gap's dE/d ln V was on average 1.0 eV from the measured one and its dE/dP 7 meV per GPa, though a soft crystal's error per GPa can be many times that."}, "notes": ["The remaining notes are on the crystal's structure and ground state.", "The gap in r²SCAN is typically 20 to 30% too narrow, by our tests."], "caution": "Some of these results are doubtful; see the notes after them.", "values": {"gap_slope_with_pressure_meV_per_GPa": -2.6, "gap_slope_with_log_volume_eV": 0.29, "least_direct_gap_slope_with_log_volume_eV": 0.74, "hydrostatic_bulk_modulus_GPa": 112}, "structure": {"cell": {"a": 5.954, "b": 10.314, "c": 5.949, "beta": 109.48}, "sites": [["Sr", "2a", 0, 0, 0], ["Ca", "2d", 0, 0.5, 0.5], ["Ca", "4g", 0, 0.3334, 0], ["Ca", "4h", 0, 0.1683, 0.5], ["O", "4i", 0.2582, 0, 0.7435], ["O", "8j", 0.2433, 0.3281, 0.7462]], "relaxed_in": "r²SCAN", "starting_structure": "a calculated one from the Alexandria database"}, "ground_state": {"method": "r²SCAN", "program": "dft", "energy_above_hull_meV_per_atom": 19, "band_gap_eV": 4.1, "magnetic_order": "none"}, "notes_on_the_results": {"notes": ["With 2% less and more volume (steps of 0.02 in ln V), and the shape and atoms relaxed, the pressure changes by +2.33 and −2.14 GPa, which is a bulk modulus of 112 GPa. Each 1% of volume changes a by 0.33%, b by 0.34% and c by 0.33%, and the angles too.", "The r²SCAN gap changes by −7 meV when squeezed and by +5 meV when stretched, so dE/d ln V is 0.29 eV and dE/dP is −2.6 meV per GPa.", "The least direct gap changes by −16 meV when squeezed and by +13 meV when stretched, so its dE/d ln V is 0.74 eV and its dE/dP is −6.6 meV per GPa.", "A slope of under 1 eV in the volume is within the method's error, so even its sign is unsure."]}, "run_times": {"this_property": ["r²SCAN relaxation in a fixed cell, 7 runs (12 atoms, 240 k-points): from 6 s (1 step) to 12 s (3 steps) on 16 vCPUs (AMD EPYC), summing to 64 s.", "r²SCAN single point with band energies, 3 runs (12 atoms, bands at 75 k-points): from 11 s to 12 s (both of those: 60 k-points) on 4 vCPUs (AMD EPYC), summing to 35 s.", "Together these used 19 vCPU-minutes."]}}